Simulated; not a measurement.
{"what": "Modifying a surface, as before an etch: OH replaced by Cl, on Si(100)-(2×1), with one OH and one H on each dimer, and every OH on the same side of the row", "coverage": "2 exchanges in the cell, which is 1.7 per nm², or 1/4 for each (1×1) cell of the unreconstructed face", "series": "The coverage changes, through 1, 2, 3 and 4 in the cell.", "method": "Plane-wave PAW DFT in our DFT code, with a smooth cutoff centred on 570 eV, a Γ-centred 3×3 mesh, a dipole correction, and Gaussian smearing of 0.02 eV, extrapolated to zero. Slabs and gases were relaxed in r²SCAN+rVV10. RPBE, rev-vdW-DF2 and HSE06 are single points on the r²SCAN+rVV10 structures and lattice, and of those only rev-vdW-DF2 has dispersion. The cell keeps the untreated lattice, so a modified layer can be strained. Energies have no zero-point, thermal or spin–orbit terms, and none is a barrier. Each slab's energy had a search for lower electronic states, spin-polarised ones included (a lighter one in HSE06). Each gas is the lowest of a few shapes, in each functional's own lowest spin, which needn't be the measured ground state.", "starting_surface": "H₂₄O₄Si₅₆, over 118.2 Å². The slab was cut from the bulk crystal, with 7 atomic layers and an H-capped back. The lowest 2 layers and their H are held. The best arrangements from annealing with the learned potential PET-MAD-S were at most 0.01 eV lower in DFT.", "search": "Basin hopping with short anneals, on the learned potentials PET-MAD-XS and PET-MAD-S (1.6), which have no spin, tried 4,321 structures, with the added atoms on the surface, in its bonds and beneath it. The lowest structures on like materials and with other added elements were also tried here, first on a learned potential. The surface's own atoms could move, but none was added or lost beyond the exchange, which fixes only the net composition. A structure didn't count if a molecule had come off (but for a hydride that hydrogen bonds hold), if two like added atoms had bonded, if one lay among the held atoms, or if it stood over 6 Å above the starting top. Nor did one in which another OH had come apart, though that can be downhill by itself. DFT calculated 9 of them and relaxed 9, with PET-MAD-S choosing the optimiser's steps. The lowest in this cell needn't be the real surface's form, nor one that it can reach.", "known_errors": "This kind's check against measurements passed for structures, and missed for energies and levels. In r²SCAN+rVV10, 25 bond lengths of adatoms on metals, Si and Ge were off by a mean 1.3% (0.03 Å), and the commonest site was right in all 30 layers, though for I on Ni(100) the lowest structure was a rebuilt one, and not the measured overlayer. It overbound H, O, Cl and I on metals by a mean 12% of the bond to the free atom (0.41 eV in 14 cases, against a mark of 8%), and by 28% in the four with a halogen. On those 14, rev-vdW-DF2 erred by 12% and RPBE by 5%. They take the lowest calculated coverage, which can be below the measured one. In r²SCAN+rVV10, eight changes of a work function, ionisation energy or electron affinity were off by a mean 38% (0.51 eV, against a mark of 25%), and 11 of 12 measured signs were right. The largest error was 87% (2.6 eV), for O on diamond, where the search found a rebuilt layer that the real surface needn't have. No binding energy was checked on a semiconductor. Against nine measured enthalpies of reactions among main-group gases, the bare electronic energies were off by a mean 2% (0.16 eV) in r²SCAN+rVV10, 8% in RPBE, 5% in rev-vdW-DF2 and 2% in HSE06. Against four of tungsten's fluorides, which also lack spin–orbit coupling, r²SCAN+rVV10 overbound by a mean 7% (0.9 eV). Removal energies haven't been checked against measurements, and aren't etch rates. They can jump by several eV between coverages, with how well the hole heals. Of about 1,600 whose remaining atoms another calculation also reached, a fifth were over 10% lower with the rest in its lowest known form. RPBE's removal energies can be far below the others'. In one test each on Si, TiN and HfO₂, relaxing the slabs in RPBE at its own volume raised them by 1, 5 and 19% (up to 0.65 eV), which closed under a fifth of that difference. A second search, twice as hard and from another seed, ended over 0.05 eV a cell above or below the first in 3 of 78 plain overlayers, and in 33 of 76 rebuilt layers. Those 33 differed by a median 3% of the mean reaction energy (0.04 eV), and four by over 10%. On the same structures and one k-point, VASP differed from our DFT code by a mean 0.7% in both 173 reaction energies (0.01 eV) and 100 removal energies (0.03 eV).", "lowest_structure_in_r²SCAN+rVV10": "The added atoms lie on the surface, and break none of its back bonds.", "reaction_energies_eV (negative is downhill)": [{"reaction": "OH(surface) + HCl(g) → Cl(surface) + H₂O(g)", "mean_from_the_starting_surface": {"r²SCAN+rVV10": -0.21, "RPBE": -0.2, "rev-vdW-DF2": -0.23, "HSE06": -0.21}, "methods_on_its_sign": "they agree", "mean_from_1_to_2_in_the_cell": {"r²SCAN+rVV10": -0.23, "RPBE": -0.21, "rev-vdW-DF2": -0.24, "HSE06": -0.22}}, {"reaction": "OH(surface) + 1/2 Cl₂(g) → Cl(surface) + 1/2 O₂(g) + 1/2 H₂(g)", "mean_from_the_starting_surface": {"r²SCAN+rVV10": 1.31, "RPBE": 1.26, "rev-vdW-DF2": 1.34, "HSE06": 1.43}, "methods_on_its_sign": "they agree"}], "taking_off_an_atom": {"about": "The energy to take one atom of the surface into the gas, alone or with ligands from within 5 Å. PET-MAD-S ranked up to 12 unlike atoms that have enough within that reach, mostly with only their own and the nearest others, and DFT relaxed what the easiest of those left behind. That had no further search, so each value is an upper bound on its reaction's energy in this cell. A lone atom was taken from a modified site. Bonds and moves are net changes, since a like atom can drop into the hole. Only these products were tried.", "from_this_surface": [{"leaves_as": "SiCl(g)", "its_unpaired_electrons_in_r²SCAN+rVV10": 1, "energy_eV": {"r²SCAN+rVV10": 6.25, "RPBE": 5.19, "rev-vdW-DF2": 5.77, "HSE06": 6.09}, "methods_on_the_sign": "they agree", "bonds_cut": {"Si–Si": 3}, "its_ligands": "It had 1 of its 1 ligand already. For this product no atom was tried with its neighbours' ligands, which could cost less.", "atoms_tried": 1, "largest_move_of_the_rest_Å": 1.09}, {"leaves_as": "SiCl₂(g)", "its_unpaired_electrons_in_r²SCAN+rVV10": 0, "energy_eV": {"r²SCAN+rVV10": 6.06, "RPBE": 4.87, "rev-vdW-DF2": 5.39, "HSE06": 5.75}, "methods_on_the_sign": "they agree", "bonds_cut": {"Si–Si": 3, "Si–O": 1, "Si–Cl": 2}, "net_bonds_gained_by_the_rest": {"Si–O": 1}, "its_ligands": "It had none of its 2 ligands, and took 2 from other atoms.", "atoms_tried": 2, "largest_move_of_the_rest_Å": 2.2, "with_the_rest_in_its_lowest_known_form": {"about": "Another calculation reached a lower structure of the remaining atoms, by taking SiF₂ off the surface with OH replaced by F (2 in the cell). Getting there from this one may take several hops, which weren't calculated.", "energy_eV": {"r²SCAN+rVV10": 5.8, "RPBE": 4.44, "rev-vdW-DF2": 5.15, "HSE06": 5.46}}}], "from_the_starting_surface": [{"leaves_as": "SiH(g)", "its_unpaired_electrons_in_r²SCAN+rVV10": 1, "energy_eV": {"r²SCAN+rVV10": 6.89, "RPBE": 5.98, "rev-vdW-DF2": 6.42, "HSE06": 6.82}, "methods_on_the_sign": "they agree", "bonds_cut": {"Si–Si": 3}, "its_ligands": "It had 1 of its 1 ligand already. For this product no atom was tried with its neighbours' ligands, which could cost less.", "atoms_tried": 1, "largest_move_of_the_rest_Å": 0.81}]}, "the_modified_layer": {"about": "All in r²SCAN+rVV10, as means over each group. For the surface's own atoms, two numbers are the values before and after the modification. Bonds are judged by distance. A back bond joins two of the starting surface's atoms, other than H and terminal groups, and counts as broken once it's 25% longer or another atom has gone into it. ICOHP (more negative for a stronger covalent bond, and not a bond energy) and the bond order ICOBI come from our DFT code's own, still provisional projection, and compare only between bonds of the same elements. Bader's charges are left out where their basins are in doubt. Löwdin's depend on the projection, and show only trends.", "added_atoms": [{"atoms": "2 Cl, bonded to 1 Si", "height_over_those_Å": 1.97, "Bader_charge_e": -0.78, "Löwdin_charge_e": -0.25, "Cl–Si": {"length_Å": 2.1, "ICOHP_eV": -6.66, "ICOBI": 0.84}}], "lowest_and_highest_added_atom_over_the_starting_top_Å": [-0.12, -0.12], "mean_distance_to_the_nearest_like_added_atom_Å": {"Cl": 5.17}, "the_surface's_atoms": [{"atoms": "2 Si, bonded to 1 Cl of the added atoms", "rise_Å": -0.06, "Bader_charge_e": [0.78, 0.55], "change_of_Löwdin_charge_e": -0.04, "back_bonds_an_atom": {"before": 3.0, "kept": 3.0}, "kept_back_bonds": {"to": "Si", "length_Å": [2.378, 2.375], "ICOHP_eV": [-5.38, -5.35], "ICOBI": [0.9, 0.879]}}], "broken_back_bonds_in_the_cell": 0}, "levels_eV": {"about": "The edges are the highest filled and lowest empty levels on the mesh, from the vacuum over the top face. The whole slab's are often states of its untreated back, so the upper half's take only levels with a third or more of their weight above about the starting slab's middle, and can jump by 1 eV or more as a level crosses that share. They are a thin slab's, which may be surface states, and aren't the bulk's ionisation energy or electron affinity.", "edges": {"r²SCAN+rVV10": {"before": {"whole_slab": [-4.9, -3.56], "upper_half": [-4.9, -3.56]}, "after": {"whole_slab": [-5.53, -4.17], "upper_half": [-5.53, -4.17]}}, "HSE06": {"before": {"whole_slab": [-5.19, -3.41], "upper_half": [-5.19, -3.41]}, "after": {"whole_slab": [-5.82, -4.03], "upper_half": [-5.82, -4.03]}}}, "rise_of_the_vacuum_level_over_the_held_atoms'_potential": {"r²SCAN+rVV10": 0.62, "RPBE": 0.61, "rev-vdW-DF2": 0.6, "HSE06": 0.62}}, "other_structures": {"others_that_r²SCAN+rVV10_relaxed_to_within_0.01_to_0.2_eV_a_cell": 7, "some_with_other_sites_or_bonds (which needn't be the next lowest)": [{"r²SCAN+rVV10_energy_above_this_one_eV_a_cell": 1.38, "added_atoms": "1 Cl bonded to 1 Si; 1 Cl bonded to 2 Si. Broken bonds of the surface's own: 1."}]}, "structure": {"about": "Relaxed in r²SCAN+rVV10, in Cartesian Å, and without its 56 deepest atoms.", "cell": [[10.872, 0.0, 0.0], [0.0, 10.872, 0.0], [0.0, 0.0, 30.0]], "added": ["Cl 2.62 5.30 12.85", "Cl 2.82 0.13 12.85"], "others": ["H 0.65 3.28 12.94", "H 4.79 2.15 12.94", "O 0.06 2.67 12.48", "O 5.37 2.77 12.48", "H 5.57 8.03 12.35", "H 8.27 10.74 12.35", "H 10.74 8.28 12.35", "H 8.03 5.57 12.35", "Si 5.94 7.65 10.96", "Si 10.36 8.66 10.96", "Si 8.66 10.37 10.96", "Si 7.65 5.94 10.96", "Si 0.50 2.25 10.94", "Si 4.94 3.19 10.94", "Si 3.22 4.89 10.88", "Si 2.22 0.54 10.88", "Si 9.58 1.29 9.74", "Si 6.72 4.14 9.74", "Si 4.15 6.73 9.74", "Si 1.29 9.58 9.74", "Si 6.87 9.43 9.73", "Si 9.43 6.88 9.73", "Si 1.42 4.01 9.67", "Si 4.02 1.43 9.67"]}, "second_code": {"method": "r²SCAN+rVV10 single points on the same structures, in our DFT code and in VASP (600 eV), in eV. Both use one k-point, so they compare the codes and aren't converged values.", "OH(surface) + HCl(g) → Cl(surface) + H₂O(g)": {"our DFT code": -0.21, "VASP": -0.2}, "taking off SiCl₂(g)": {"our DFT code": 6.19, "VASP": 6.21}}, "run_times": ["r²SCAN+rVV10 relaxation of the starting surface in our DFT code, with other functionals' single points (84 atoms): 298 s on 16 vCPUs (AMD EPYC).", "r²SCAN+rVV10 relaxations of a gas in our DFT code, with other functionals' single points, 8 runs (2 to 3 atoms): 29 to 800 s each on 8 vCPUs (AMD EPYC).", "r²SCAN+rVV10 relaxations with the treatment undone, in our DFT code (84 atoms): 620 s on 16 vCPUs (AMD EPYC).", "r²SCAN+rVV10 relaxations of the surfaces that products leave behind, in our DFT code, with other functionals' single points, 2 runs (80 to 82 atoms): 1,045 to 4,898 s each on 16 vCPUs (AMD EPYC).", "HSE06 single points in our DFT code, from r²SCAN+rVV10's states (84 atoms): 50 s on one H100.", "basin hopping on the learned potentials PET-MAD-XS and PET-MAD-S (1.6), 2 runs (82 atoms): 701 to 944 s each on 16 vCPUs (AMD EPYC).", "r²SCAN+rVV10 relaxations of a coverage's candidates in our DFT code, with other functionals' single points (82 atoms): 1,773 s on 16 vCPUs (AMD EPYC).", "relaxations with a learned potential, and not DFT, 2 runs (82 atoms): 1 s each on one shared H100.", "HSE06 single points in our DFT code, from r²SCAN+rVV10's states (82 atoms): 58 s on one H200.", "single point with r²SCAN+rVV10 in our DFT code, 3 runs (79 to 84 atoms): 50 to 95 s each on 16 vCPUs (AMD EPYC, Intel Xeon)."]}